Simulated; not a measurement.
{"formula": "Rb2S", "space_group": "P6_3/mmc", "property": "band gap under pressure", "method": {"name": "r²SCAN+rVV10, from cells of slightly less and more volume with the shape and atoms relaxed, at 0 K", "program": "dft", "known_error": "In our tests of r²SCAN on nine mostly stiff crystals without moments, the gap's dE/d ln V was on average 1.0 eV from the measured one and its dE/dP 7 meV per GPa, though a soft crystal's error per GPa can be many times that."}, "notes": ["The remaining notes are on the crystal's structure and ground state.", "A real form can lie above another if it is made at high pressure or temperature. DFT can also misrank two forms, as r²SCAN puts rutile above anatase, and hcp Co above bcc.", "The gap in r²SCAN+rVV10 is typically 20 to 30% too narrow, by our tests."], "structure": {"cell": {"a": 5.501, "c": 7.243}, "sites": [["Rb", "2a", 0, 0, 0], ["Rb", "2c", "1/3", "2/3", 0.25], ["S", "2d", "1/3", "2/3", 0.75]], "relaxed_in": "r²SCAN+rVV10", "starting_structure": "a calculated one from the Materials Project"}, "values": {"gap_slope_with_pressure_meV_per_GPa": 192, "gap_slope_with_log_volume_eV": -3.98, "least_direct_gap_slope_with_log_volume_eV": -3.98, "hydrostatic_bulk_modulus_GPa": 20.8}, "ground_state": {"method": "r²SCAN+rVV10", "program": "dft", "energy_above_hull_meV_per_atom": 29, "band_gap_eV": 2.72, "magnetic_order": "none"}, "notes_on_the_results": {"notes": ["With 2% less and more volume (steps of 0.02 in ln V), and the shape and atoms relaxed, the pressure changes by +0.44 and −0.39 GPa, which is a bulk modulus of 20.8 GPa. Each 1% of volume changes a by 0.22% and c by 0.57%.", "The r²SCAN+rVV10 gap changes by +80 meV when squeezed and by −79 meV when stretched, so dE/d ln V is −3.98 eV and dE/dP is 191.5 meV per GPa.", "The gap stays direct, so the least direct gap has nearly the same slope.", "The remaining notes are on the crystal's structure and ground state.", "The crystal lies 29 meV per atom above another structure of this formula, a measured one (COD 9009068) in space group Fm-3m."]}, "run_times": {"this_property": ["r²SCAN+rVV10 relaxation in a fixed cell, 5 runs (6 atoms, 245 k-points, 1 step): 8 to 9 s each on 4 vCPUs (AMD EPYC), summing to 44 s.", "r²SCAN+rVV10 single point with band energies, 3 runs (6 atoms, bands at 27 k-points): from 8 s (100 k-points) to 8 s (4×4×4 k-mesh) on 4 vCPUs (AMD EPYC), summing to 24 s.", "Together these used 4.5 vCPU-minutes."]}}